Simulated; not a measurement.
{"defect": "a vacancy of O", "passivant": "2 F", "place": "0.0 Å into the Si from interface 1, the upper (001) face of Si under SiO₂", "stack": "HfO₂/SiO₂ on Si(001) (model 2)", "series": ["the passivants of one O vacancy (at O99, a vacancy of O) in a stack of HfO₂/SiO₂ on Si(001) (model 2), by the passivant"], "model": "The clean cell has 289 atoms and is 10.9 × 10.9 Å in the plane. It repeats 16 Å of Si, 6 Å of amorphous SiO₂, 11 Å of amorphous HfO₂ and 6 Å of amorphous SiO₂, with no vacuum. The cell is a periodic stack of 16 Å of Si(001), at its own r²SCAN lattice in the plane, and 11 Å of amorphous HfO₂, of about 9.3 g/cm³, with 6 Å of amorphous SiO₂ between them on each side. The channel's two faces have 24 Si–O and 4 Si–H bonds, and 2 Si–Si between their own atoms. The film has just enough oxygen to close every shell. The learned potentials NEP89 and PET-MAD melted the film and cooled it over about 160 ps, with restraints that kept the faces' chosen bonds, the layers and a small dipole, and kept it from crystallising. It was chosen from several such quenches for a clean gap and a weak field in the channel, in r²SCAN. r²SCAN made and undid 48 defects in it, to let it settle, and relaxed its atoms and its period. A real interface has many local structures, and this is only one model. The disorder of so small a cell leaves a built-in field of about 0.6 V/nm in the film, in HSE06, which shifts its levels with depth.", "method": "Plane-wave PAW DFT in our DFT code, with waves that fade out about a cutoff of 510 eV and end at 561, the one k-point (¼, ¼, ¼) and 0.01 eV of Gaussian smearing. The meta-GGA r²SCAN and the screened hybrid HSE06 each relaxed all the atoms, at a fixed lattice. The learned potential PET-MAD, which knows no charge, relaxed 44 starts of the bare defect and 54 with the passivant, and proposed their forms. Rough neutral single points, and then the relaxed states' orbitals, suggested which charges could be stable with the Fermi level between about -1.6 and 2.7 eV on HSE06's scale below. No charge past ±4 was tried, nor past ±2 in a cell that differs from the clean one only by an O atom or an added H. r²SCAN relaxed the likeliest forms, and any that were built by rule, with the charge +2, +1 or 0 when bare and +2, +1 or 0 with the passivant. In each charge that the bare defect or the passivated one held, it also relaxed any new form among the lowest two that another learned potential found from those forms and 32 or more distortions. For the bare and the passivated defect that search had two rounds, whose starts and forms are counted together, repeats included. The second had more and other distortions, and handed up to twice as many forms to r²SCAN. HSE06 relaxed the lowest of them, and further starts. Each charge's lowest state was then solved again with a free spin and a search for lower electronic states. A charge counts only if it stays at the defect, and its periodic images are removed by this study's own solution of Komsa and Pasquarello's model for layered dielectrics. The single points are only of the charges that HSE06 holds. So small a cell can't show a shallow level. A layer's band edges are calculated apart, in the same functional on a k-mesh, and lined up by the potential at its inner atoms. They are the bulk material's, and lack a thin layer's confinement, though a monolayer's are those of the lone sheet. A crystal's have r²SCAN's shift from spin–orbit coupling, which nothing else has, and a glass's lie in the tails of its bands. No energy has vibrations or temperature.", "known_errors": "Against 10 measured activation energies of H₂'s reaction with dangling bonds and of the H's loss, with zero-point terms, HSE06 was 0.35 eV off on average (16% of their size). That missed our marks, but beat predicting no change between like cases. The others' mean misses were: HISS 0.36 eV (17%), r²SCAN 0.39 eV (18%). At the Si and Ge of a channel, its barriers counted from H₂ in the gas were on average 0.33 eV too low (21%), and its energies to free an H atom 0.48 eV too high (18%). Some of the measured barriers count from H₂ dissolved in the oxide, which could move that first error by 0.1 eV (6%) either way. Those are all in Si, SiGe, SiC or SiO₂, and no other material's, passivant's or step's energy was checked. r²SCAN's anharmonic X–H stretches were on average 2.6% from 12 measured ones, some of them on free surfaces. That failed our check, as it did no better between like cases than predicting no change. Against 10 measured levels of dangling bonds at Si and SiC under SiO₂, HSE06 was 0.58 eV off on average (28% of the gap). That failed our check, as it did no better between like cases than predicting no change. On Si its +1/0 levels were on average 0.31 eV too low (28%), and its 0/−1 levels 0.13 eV too high (12%). On SiC those of a C adatom over a second-layer C, which may not be the measured centre, were 2.01 eV too high (62%). Against 46 measured levels of main-group defects in bulk crystals, placed in the middle of such stacks' channels, HSE06 gave a value for 43, and was 0.13 eV off on average (7% of the gap). That missed our marks, but beat predicting no change between like cases. Against 24 measured levels of transition metals placed likewise, HSE06 was 0.18 eV off on average (13% of the gap). That passed our check. Against 9 measured levels in insulators, which are less surely assigned, HSE06 gave a value for 7, and was 0.54 eV off on average (8% of the insulator's calculated gap), mostly too low. That missed our marks, but beat predicting no change between like cases. Against 36 measured valence offsets at insulators, HSE06 was 0.73 eV off on average (36% of their size), mostly too low. That missed our marks, but beat predicting no change between like cases. HSE06's isotropic hyperfine couplings were a median of 22% from 9 measured ones. That missed our marks, but beat predicting no change between like cases. This stack's HSE06 barrier for holes from Si into amorphous SiO₂, as a mean over its interfaces, is 0.63 eV (14%) under the median of 4 laboratories' measurements. This stack's HSE06 barrier for holes from amorphous HfO₂ into amorphous SiO₂, as a mean over its interfaces, is 0.32 eV (32%) under the median of 2 laboratories' measurements. This stack's HSE06 barrier for electrons from the valence edge of Si into amorphous SiO₂, as a mean over its interfaces, is 0.60 eV (14%) under the median of 2 laboratories' measurements. A 4×4 k-mesh moved r²SCAN's formation energies of seven defects by up to 0.03 eV (about 1%) in a stack on Si that is 12 Å wide, and a Si vacancy's by 0.18 eV (about 5%) in one of 11 Å. The search for forms had one round unless the method says two, and it can miss a lower one, above all in a glass. After one round, a harder search put some charge over 0.1 eV lower in r²SCAN in 18 of 70 random defects, by 0.55 eV on average (19% of those formation energies) and up to 1.3. After two, a third round did so in 8 of 50 others, by 0.47 eV on average (23% of those formation energies) and up to 1.0. A state with fewer than two unpaired electrons had our DFT code's light search for lower electronic states, and its standard one lowered none of 180 such states. In 139 defects, VASP's r²SCAN levels on the same structures differed by 0.02 eV on average (0.8% of the first layer's HSE06 gap). In 73 cases drawn at random, a wider search from another seed found a passivated form over 0.1 eV lower in r²SCAN for 21, by up to 3.44 eV (74% of its binding energy). In 69 cases, VASP's r²SCAN binding energy on the same structures differed by 0.03 eV on average (0.5%).", "notes": ["The lone interstitial: In HSE06's charge +1 it brings the new bonds Si55–F290 and Si64–F290. In HSE06's charge −1 it brings the new bond Si57–F290.", "Bare: Other charges were tried only in r²SCAN, which gave none that HSE06 took up. This cell can't show a shallow level.", "With the passivant: At a level outside the gap of Si, one of the two charges would in time give its carrier to those bands. It stays at the defect here, since this thin cell's gap is wider or its own atoms hold it."], "conventions": "Edges, levels and orbitals count from each functional's own valence edge of Si, where that layer comes nearest to the bare defect, though a lone interstitial inside that layer counts from the edge at its own place. A built-in field makes that edge vary with depth, which moves any energy that changes the charge. A binding energy is what it takes to remove the passivant, and a reaction energy is negative where passivation gives energy off. An energy at an edge or at mid-gap has the Fermi level there in Si, and each defect in its lowest held charge. Atoms keep their numbers in the clean stack, added ones follow those, and z runs across the layers. Each near atom is at its periodic image nearest the defect, so a bond may cross the cell's edge. An IAO charge is an atom's charge in our DFT code's intrinsic atomic orbitals.", "band_edges_eV": {"HSE06": {"Si": {"valence": 0.0, "conduction": 1.13}, "amorphous SiO₂": {"valence": -3.96, "conduction": 3.52}, "amorphous HfO₂": {"valence": -3.32, "conduction": 2.24}}, "HISS": {"Si": {"valence": 0.0, "conduction": 1.41}, "amorphous SiO₂": {"valence": -4.47, "conduction": 4.07}, "amorphous HfO₂": {"valence": -3.77, "conduction": 2.59}}, "TASK": {"Si": {"valence": 0.0, "conduction": 1.0}, "amorphous SiO₂": {"valence": -3.73, "conduction": 4.77}, "amorphous HfO₂": {"valence": -3.05, "conduction": 2.27}}, "r²SCAN": {"Si": {"valence": 0.0, "conduction": 0.76}, "amorphous SiO₂": {"valence": -3.35, "conduction": 3.01}, "amorphous HfO₂": {"valence": -2.78, "conduction": 1.67}}, "G₀W₀ from HSE06, in the bulk crystal, on HSE06's scale, with no like correction to the defect's levels": {"known_error": "G₀W₀'s edges aren't shown to be better than the hybrids'. It has no vertex terms or vibrations, its gap of Si is 1.41 eV, or 26% over the 1.12 measured at room temperature, and a start from r²SCAN made seven crystals' gaps 6 to 15% narrower.", "Si": {"valence": -0.55, "conduction": 0.86}}}, "binding_energy_eV": {"against 2 free F atoms": {"with both in charge 0": {"HSE06": 9.44, "HISS": 9.78, "r²SCAN": 9.93}, "at the valence edge": {"HSE06": 9.44, "HISS": 9.78, "r²SCAN": 9.93}, "at mid-gap": {"HSE06": 9.44, "HISS": 9.78, "r²SCAN": 9.93}, "at the conduction edge": {"HSE06": 9.44, "HISS": 9.78, "r²SCAN": 9.93}}, "against 2 separate atoms of interstitial F, as found at one place 6.6 Å into the Si": {"at the valence edge, where HSE06 gives that the charge +1": {"HSE06": 2.95, "r²SCAN": 3.46}, "at mid-gap, where HSE06 gives that the charge +1": {"HSE06": 4.07, "r²SCAN": 4.22}, "at the conduction edge, where HSE06 gives that the charge −1": {"HSE06": 4.16, "r²SCAN": 4.44}}}, "reaction_energy_at_mid-gap_eV": {"exchanging atoms with F₂ molecules": {"HSE06": -7.88, "HISS": -8.48, "r²SCAN": -8.21}, "from 2 HF, giving off H₂": {"HSE06": -2.07, "HISS": -2.4, "r²SCAN": -2.58}}, "effect on the gap of Si": {"bare, it is neutral across the gap; with the passivant, it is neutral across the gap": ["HSE06", "HISS", "TASK", "r²SCAN"]}, "lowest_held_charges_as_the_Fermi_level_rises_through_that_gap": {"bare": {"HSE06": ["0"], "HISS": ["0"], "TASK": ["0"], "r²SCAN": ["0"]}, "passivated": {"HSE06": ["0"], "HISS": ["0"], "TASK": ["0"], "r²SCAN": ["0"]}}, "charge_transition_levels_eV": {"bare": "No deep level was found.", "passivated": {"+2/+1, which are never the lowest together in HSE06": {"HSE06": 0.45, "HISS": 0.62, "TASK": 0.09, "r²SCAN": 0.11}, "+2/0": {"HSE06": -0.19, "HISS": -0.03, "TASK": -0.38, "r²SCAN": -0.42}, "+1/0, which are never the lowest together in HSE06": {"HSE06": -0.82, "HISS": -0.68, "TASK": -0.84, "r²SCAN": -0.96}}}, "agreement_of_the_functionals": {"spread_of_the_binding_energy_at_mid-gap": "0.49 eV, or 5% of HSE06's binding energy", "all_give_the_reaction_with_the_elements_one_sign": true}, "bare_at_mid-gap_in_HSE06": [{"charge": "0", "net_spin_moment_mu_B": 0, "atoms": [{"atom": "Si94", "bonds_angstrom": {"O105": 1.653, "Si86": 2.355, "Si85": 2.418, "Si91": 2.518}, "bond_angles_degrees": [102.4, 102.9, 103.7, 106.3, 119.1, 120.2], "iao_charge": 0.57, "iao_charge_in_the_clean_stack": 1.09}, {"atom": "Si91", "bonds_angstrom": {"O102": 1.644, "Si81": 2.374, "Si88": 2.397, "Si94": 2.518}, "bond_angles_degrees": [101.4, 107.3, 107.4, 110.6, 113.6, 116.7], "iao_charge": 0.55, "iao_charge_in_the_clean_stack": 1.08}], "distances_across_the_defect_angstrom": {"Si94–Si91": 2.52}, "new_bonds_angstrom": {"Si91–Si94": 2.52}, "largest_move_of_a_host_atom_angstrom": {"within 5 Å": 0.4, "beyond": 0.16}, "included_correction_for_periodic_images_eV": 0.0}], "passivated_in_HSE06": [{"charge": "+2", "net_spin_moment_mu_B": 0, "atoms": [{"atom": "F290", "bonds_angstrom": {"Si93": 1.721, "Si87": 1.854}, "bond_angles_degrees": [137.7], "iao_charge": -0.46}, {"atom": "F291", "bonds_angstrom": {"Si94": 1.786, "Si91": 1.795}, "bond_angles_degrees": [149.9], "iao_charge": -0.46}, {"atom": "Si94", "bonds_angstrom": {"O105": 1.596, "F291": 1.786, "Si86": 2.336, "Si85": 2.378}, "bond_angles_degrees": [99.1, 99.9, 100.4, 111.7, 114.3, 125.5], "iao_charge": 1.03, "iao_charge_in_the_clean_stack": 1.09}, {"atom": "Si91", "bonds_angstrom": {"O102": 1.588, "F291": 1.795, "Si81": 2.303, "Si88": 2.328}, "bond_angles_degrees": [94.4, 102.6, 106.3, 106.8, 117.2, 124.5], "iao_charge": 1.02, "iao_charge_in_the_clean_stack": 1.08}, {"atom": "Si87", "bonds_angstrom": {"F290": 1.854, "Si78": 2.326, "Si96": 2.352, "Si79": 2.361}, "bond_angles_degrees": [89.7, 105.1, 109.6, 110.1, 112.7, 125.5], "iao_charge": 0.33, "iao_charge_in_the_clean_stack": -0.17}, {"atom": "Si93", "bonds_angstrom": {"O104": 1.579, "O98": 1.599, "F290": 1.721, "Si82": 2.308}, "bond_angles_degrees": [101.7, 102.2, 102.8, 110.0, 113.2, 123.5], "iao_charge": 1.45, "iao_charge_in_the_clean_stack": 1.07}], "distances_across_the_defect_angstrom": {"Si94–Si91": 3.46}, "new_bonds_angstrom": {"Si87–F290": 1.85, "Si91–F291": 1.8, "Si93–F290": 1.72, "Si94–F291": 1.79}, "broken_bonds_angstrom": {"Si87–Si93": 3.34}, "largest_move_of_a_host_atom_angstrom": {"within 5 Å": 0.48, "beyond": 0.26}, "included_correction_for_periodic_images_eV": -0.23}, {"charge": "+1", "net_spin_moment_mu_B": 1, "atoms": [{"atom": "F290", "bonds_angstrom": {"Si93": 1.601}, "iao_charge": -0.54}, {"atom": "F291", "bonds_angstrom": {"Si94": 1.801, "Si91": 1.803}, "bond_angles_degrees": [149.6], "iao_charge": -0.46}, {"atom": "Si94", "bonds_angstrom": {"O105": 1.603, "F291": 1.801, "Si86": 2.342, "Si85": 2.38}, "bond_angles_degrees": [98.9, 99.0, 100.1, 110.7, 115.9, 125.6], "iao_charge": 1.03, "iao_charge_in_the_clean_stack": 1.09}, {"atom": "Si91", "bonds_angstrom": {"O102": 1.596, "F291": 1.803, "Si81": 2.318, "Si88": 2.341}, "bond_angles_degrees": [94.8, 103.5, 105.2, 105.6, 116.6, 125.9], "iao_charge": 1.0, "iao_charge_in_the_clean_stack": 1.08}, {"atom": "Si87", "bonds_angstrom": {"Si78": 2.306, "Si79": 2.319, "Si96": 2.332}, "bond_angles_degrees": [107.3, 115.1, 124.8], "iao_charge": -0.12, "iao_charge_in_the_clean_stack": -0.17}, {"atom": "Si93", "bonds_angstrom": {"F290": 1.601, "O104": 1.603, "O98": 1.615, "Si82": 2.329}, "bond_angles_degrees": [102.7, 105.8, 106.3, 110.6, 110.8, 119.2], "iao_charge": 1.49, "iao_charge_in_the_clean_stack": 1.07}], "distances_across_the_defect_angstrom": {"Si94–Si91": 3.48}, "new_bonds_angstrom": {"Si91–F291": 1.8, "Si93–F290": 1.6, "Si94–F291": 1.8}, "broken_bonds_angstrom": {"Si87–Si93": 3.37}, "largest_move_of_a_host_atom_angstrom": {"within 5 Å": 1.03, "beyond": 0.31}, "hirshfeld_spins": {"Si87": 0.49}, "hyperfine_couplings_MHz": [{"atom": "F290", "isotope": "F-19", "isotropic": 243.9, "principal_values": [191.9, 192.2, 347.5]}, {"atom": "Si87", "isotope": "Si-29", "isotropic": -179.0, "principal_values": [-317.5, -110.5, -108.9]}, {"atom": "Si71", "isotope": "Si-29", "isotropic": -30.7, "principal_values": [-40.6, -26.2, -25.1]}, {"atom": "Si91", "isotope": "Si-29", "isotropic": -22.9, "principal_values": [-29.3, -19.9, -19.5]}], "included_correction_for_periodic_images_eV": -0.05}, {"charge": "0", "net_spin_moment_mu_B": 0, "atoms": [{"atom": "F290", "bonds_angstrom": {"Si94": 1.639}, "iao_charge": -0.56}, {"atom": "F291", "bonds_angstrom": {"Si91": 1.629}, "iao_charge": -0.52}, {"atom": "Si94", "bonds_angstrom": {"O105": 1.639, "F290": 1.639, "Si86": 2.332, "Si85": 2.389}, "bond_angles_degrees": [93.0, 97.3, 100.0, 109.4, 114.2, 132.4], "iao_charge": 1.1, "iao_charge_in_the_clean_stack": 1.09}, {"atom": "Si91", "bonds_angstrom": {"O102": 1.608, "F291": 1.629, "Si81": 2.32, "Si88": 2.349}, "bond_angles_degrees": [100.0, 102.2, 103.9, 106.2, 117.0, 124.3], "iao_charge": 1.09, "iao_charge_in_the_clean_stack": 1.08}], "distances_across_the_defect_angstrom": {"Si94–Si91": 3.87}, "new_bonds_angstrom": {"Si91–F291": 1.63, "Si94–F290": 1.64}, "largest_move_of_a_host_atom_angstrom": {"within 5 Å": 0.6, "beyond": 0.09}, "included_correction_for_periodic_images_eV": 0.0, "near_atoms_angstrom": {"Si94": [-0.59, -0.75, -0.21], "F291": [0.96, 0.95, 0.02], "O105": [-0.26, -0.87, 1.39], "Si85": [-1.8, 0.87, -1.48], "F290": [-1.82, -1.83, -0.25], "Si86": [0.94, -1.83, -1.59], "Si91": [2.09, 2.04, -0.39], "Si146": [-0.89, -1.5, 2.75], "Si80": [-0.48, 2.32, -2.8], "O102": [2.72, 2.34, 1.05], "O229": [-2.45, -0.97, 2.8], "Si88": [0.81, 3.74, -1.38], "Si81": [3.76, 0.85, -1.49], "O255": [-0.92, -3.14, 2.73], "Si77": [-3.1, -0.49, -2.94], "Si78": [-0.52, -3.18, -2.87], "Si196": [-3.92, -1.36, 2.2], "O104": [-3.66, -2.71, 1.35], "Si93": [-3.71, -3.39, -0.15], "Si87": [-1.92, -4.45, -1.39], "Si82": [-4.56, -1.77, -1.62]}}], "higher_forms_with_the_passivant": {"charge +2": {"r²SCAN": [{"eV_higher": 0.84, "net_spin_moment_mu_B": 0, "new_bonds_angstrom": {"Si82–F290": 1.78, "Si91–F291": 1.79, "Si93–F290": 1.72, "Si94–F291": 1.79}, "broken_bonds_angstrom": {"Si82–Si93": 3.46}}, {"eV_higher": 1.01, "net_spin_moment_mu_B": 0, "new_bonds_angstrom": {"Si81–Si82": 2.41, "Si91–F291": 1.82, "Si93–F290": 1.62, "Si94–F291": 1.8}, "broken_bonds_angstrom": {"Si81–Si90": 3.42, "Si82–Si93": 3.91}}]}, "charge +1": {"r²SCAN": [{"eV_higher": 0.76, "net_spin_moment_mu_B": 1, "new_bonds_angstrom": {"Si81–Si82": 2.43, "Si91–F291": 1.83, "Si93–F290": 1.61, "Si94–F291": 1.8}, "broken_bonds_angstrom": {"Si81–Si90": 3.28, "Si82–Si93": 3.86}}]}, "charge 0": {"r²SCAN": [{"eV_higher": 0.41, "net_spin_moment_mu_B": 0, "new_bonds_angstrom": {"Si91–F290": 1.62, "Si94–F291": 1.62}}, {"eV_higher": 0.67, "net_spin_moment_mu_B": 0, "new_bonds_angstrom": {"Si91–F290": 1.65, "Si94–F291": 1.63}}, {"eV_higher": 2.2, "net_spin_moment_mu_B": 0, "new_bonds_angstrom": {"Si81–Si82": 2.48, "Si91–F291": 1.84, "Si93–F290": 1.61, "Si94–F291": 1.79}, "broken_bonds_angstrom": {"Si81–Si90": 3.02, "Si82–Si93": 3.8}}]}}, "run_times": ["r²SCAN relaxation in our DFT code, 22 runs (289 to 290 atoms): 183 to 983 s each on 16 vCPUs (AMD EPYC, Intel Xeon, Intel Xeon 6975P-C).", "search of the defect's forms with the learned potential PET-MAD, 6 runs (288 to 290 atoms): 226 to 489 s each on 16 vCPUs (AMD EPYC, Intel Xeon).", "r²SCAN single point with a search for lower states in our DFT code, 3 runs (289 to 290 atoms): 187 to 774 s each on 32 vCPUs (AMD EPYC, AMD EPYC 9755, Intel Xeon).", "r²SCAN rough single points on the proposed forms in our DFT code, 12 runs (288 to 290 atoms): 118 to 862 s each on 16 vCPUs (AMD EPYC, AMD EPYC 9755, Intel Xeon).", "r²SCAN relaxation in our DFT code, 28 runs (288 to 290 atoms): 14 to 39 s each on one H100.", "relaxations with a learned potential, and not DFT, 10 runs (288 to 290 atoms): 6 to 18 s each on one shared H100.", "r²SCAN single point with a search for lower states in our DFT code, 4 runs (288 to 290 atoms): 20 to 21 s each on one H100.", "HSE06 relaxation in our DFT code, 5 runs (289 to 290 atoms): 627 to 4,828 s each on 32 vCPUs (AMD EPYC, Intel Xeon).", "HSE06 single point with a search for lower states in our DFT code (289 atoms): 73 s on one H200.", "HSE06 relaxation in our DFT code, 6 runs (288 to 290 atoms): 25 to 64 s each on one H100.", "HSE06 single point with a search for lower states in our DFT code, 7 runs (288 to 290 atoms): 66 to 78 s each on one H100.", "HISS single point with a search for lower states in our DFT code, 4 runs (288 to 290 atoms): 83 to 98 s each on one H100.", "HISS single point with a search for lower states in our DFT code (289 atoms): 122 s on one H200.", "TASK single point with a search for lower states in our DFT code, 4 runs (288 to 290 atoms): 20 to 21 s each on one H100.", "TASK single point with a search for lower states in our DFT code (289 atoms): 224 s on 32 vCPUs (AMD EPYC)."]}